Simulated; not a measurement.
{"formula": "KB3O5", "space_group": "C2/c", "property": "electric field gradients and quadrupole couplings", "method": {"name": "r²SCAN", "program": "dft", "known_error": "In our tests on 74 crystals, 83 quadrupole couplings of various elements lay typically 10% from the measured ones, and within 25% four times in five, though small ones can be far off."}, "notes": ["The gradients are for atoms at rest. Vzz is the tensor's principal value of largest size. A coupling is the size of eQVzz/h, for the isotope's tabulated quadrupole moment Q (Stone, IAEA, INDC(NDS)-0833, 2021). A site's number counts its element's sites in the structure's order.", "The remaining notes are on the crystal's structure and ground state.", "The gap in r²SCAN is typically 20 to 30% too narrow, by our tests."], "caution": "Some of these results are doubtful; see the notes after them.", "values": {"sites": {"K": {"Vzz_1e21_V_per_m2": -3.66, "asymmetry": 0.31, "isotope": "39K", "quadrupole_coupling_size_MHz": 5.33, "highest_NQR_line_MHz": 2.71}, "B1": {"Vzz_1e21_V_per_m2": 0.87, "asymmetry": 0.84, "Vzz_axis": "at 85° to its shortest bond (to O)", "isotope": "11B", "quadrupole_coupling_size_MHz": 0.852, "highest_NQR_line_MHz": 0.474}, "B2": {"Vzz_1e21_V_per_m2": 2.6, "asymmetry": 0.11, "Vzz_axis": "at 88° to its shortest bond (to O)", "isotope": "11B", "quadrupole_coupling_size_MHz": 2.55, "highest_NQR_line_MHz": 1.28}, "B3": {"Vzz_1e21_V_per_m2": 0.66, "asymmetry": 0.44, "Vzz_axis": "towards a neighbouring O", "isotope": "11B", "quadrupole_coupling_size_MHz": 0.645, "highest_NQR_line_MHz": 0.333}, "O1": {"Vzz_1e21_V_per_m2": -11.5, "asymmetry": 0.25, "isotope": "17O", "quadrupole_coupling_size_MHz": 7.14, "highest_NQR_line_MHz": 2.12}, "O2": {"Vzz_1e21_V_per_m2": 8.67, "asymmetry": 0.06, "isotope": "17O", "quadrupole_coupling_size_MHz": 5.37, "highest_NQR_line_MHz": 1.61}, "O3": {"Vzz_1e21_V_per_m2": 9.36, "asymmetry": 0.67, "isotope": "17O", "quadrupole_coupling_size_MHz": 5.79, "highest_NQR_line_MHz": 1.62}, "O4": {"Vzz_1e21_V_per_m2": 9.09, "asymmetry": 0.44, "isotope": "17O", "quadrupole_coupling_size_MHz": 5.63, "highest_NQR_line_MHz": 1.63}, "O5": {"Vzz_1e21_V_per_m2": 7.95, "asymmetry": 0.49, "isotope": "17O", "quadrupole_coupling_size_MHz": 4.92, "highest_NQR_line_MHz": 1.41}}}, "structure": {"cell": {"a": 9.624, "b": 8.777, "c": 9.083, "beta": 104.3}, "sites": [["K", "8f", 0.0796, 0.1622, 0.4426], ["B", "8f", 0.0762, 0.4584, 0.9358], ["B", "8f", 0.1738, 0.2426, 0.8178], ["B", "8f", 0.2078, 0.4981, 0.2394], ["O", "8f", 0.0811, 0.4857, 0.1013], ["O", "8f", 0.0867, 0.2981, 0.9052], ["O", "8f", 0.166, 0.4473, 0.3737], ["O", "8f", 0.1761, 0.0886, 0.7955], ["O", "8f", 0.2478, 0.1594, 0.247]], "relaxed_in": "r²SCAN", "starting_structure": "a calculated one from the Materials Project"}, "ground_state": {"method": "r²SCAN", "program": "dft", "energy_above_hull_meV_per_atom": 5, "magnetic_order": "none"}, "notes_on_the_results": {"notes": ["By Löwdin's projections, B1's p orbital along the axis of Vzz holds 0.56 electrons, and the two across it 0.59 each on average; B2's p orbital along the axis of Vzz holds 0.52 electrons, and the two across it 0.62 each on average; B3's p orbital along the axis of Vzz holds 0.58 electrons, and the two across it 0.58 each on average. These counts move charge from anions to cations, so they compare only between sites with like neighbours, and to about 0.03 electron. In our tests an imbalance of under 0.2 electron followed the gradient poorly.", "Where the asymmetry is near 1, Vzz's sign and axis say little."]}, "run_times": {"this_property": ["r²SCAN single point with electric field gradients (36 atoms, 128 k-points): 11 s on 16 vCPUs (AMD EPYC).", "r²SCAN single point (36 atoms, 128 k-points): 18 s on 16 vCPUs (AMD EPYC).", "Together these used 7.7 vCPU-minutes."]}}